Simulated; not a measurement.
{"material": "amorphous LaYO₃ on GaN", "family": "amorphous insulators on GaN and silicon carbide", "design": {"channel": "GaN", "host": "Y", "guest": "La", "share": 0.5, "nitrogen": 0}, "what": "band alignment of amorphous LaYO₃ on GaN(0001)", "method": "The line-up is the mean of 10 stacks in r²SCAN, and the insulator's edges are the median of 6 vibrating cells in dielectric-dependent PBE0. All were quenched with the learned potential PET-MAD. The channel's edges are HSE06's, with spin–orbit coupling. The code is our DFT code, but for the channel's lattice and spin–orbit shift and the permittivity, which are VASP's. The interfaces are abrupt, with no interlayer. A stack has a gap if r²SCAN gives it over 0.3 eV at its one k-point. The others are averaged in, and the barriers are unsound if they are the majority. The optical permittivity is from r²SCAN in VASP.", "check_against_measurements": {"summary": "Barriers for holes were compared with 18 photoemission values from three groups, mostly of simple oxides on GaN. A change of insulator within one group's values was 0.63 eV off, against 1.03 eV for predicting no change, but among the metal oxides alone it was hardly better than predicting no change. Barriers for electrons failed the same check (1.6 eV off, no better than no change), and oxynitrides, the interface's own dipole and the other properties are unchecked.", "properties": {"barrier for holes": {"bar": "missed, with an error in a change of 0.63 eV, where 0.5 was allowed and predicting no change gives 1.03", "least_change_taken_as_resolved": "0.65 eV"}}, "failed": {"barrier for electrons": "an error in a change of 1.63 eV, against a bar of 0.50 and 1.60 for predicting no change"}}, "caveats": ["The hybrid's gaps of these glasses can miss those of real films by about 2 eV either way. Silica's is 9.9 eV against a measured 8.9 (Afanas'ev and Stesmans, 2000), and MgO's barriers on GaN are 2.3 eV for holes and 0.1 for electrons, against a measured 1.2 and 2.8 (Supardan and colleagues, 2019)."], "caution": "Some of these results are doubtful; see the notes after them.", "against_photoemission": "This very pair wasn't compared. In the check's La₂O₃ on GaN, the barrier for holes is 0.97 eV below one group's measured value. This design may miss by another amount.", "percent_of_stacks_with_a_gap": 100.0, "channel_gap_ev": 3.154, "values": {"electron_barrier_ev": 1.65, "hole_barrier_ev": 0.582, "insulator_gap_ev": 5.386, "density_g_cm3": 5.471, "optical_permittivity": 3.926}, "standard_errors_of_sampling": {"electron_barrier_ev": 0.126, "hole_barrier_ev": 0.123, "insulator_gap_ev": 0.097, "density_g_cm3": 0.032, "optical_permittivity": 0.024}, "definitions": "The barrier for holes is the channel's valence edge less the insulator's, and that for electrons is the insulator's conduction edge less the channel's. By our own rule, the glass's valence edge passes over one filled level for every 20 anions, which in oxides usually puts it 0.2 to 0.7 eV under the highest, and with nitrogen can put it further. Its conduction edge passes over up to as many empty levels that are spread over fewer than ten atoms.", "notes_on_the_results": {"known_limit": "Against 12 measured cases on GaN and SiC, ten of this method's conduction edges were within about 0.8 eV, as often high as low. MgO's was about 3 eV too low, and that of an oxide of Al and Ti 1.5 eV too high. So a change in the barrier for electrons between insulators was no better than predicting none. "}, "run_times": ["r²SCAN and HSE06 on the channel's crystal in our DFT code (4 atoms): 11 s on 16 vCPUs (Intel Xeon).", "melt, quench and vibrations of the glass with PET-MAD, 6 runs (95 atoms): 1,310 to 1,797 s each on 4 vCPUs (AMD EPYC).", "r²SCAN relaxation of the glass in our DFT code, 6 runs (95 atoms): 314 to 618 s each on 16 vCPUs (AMD EPYC, Intel Xeon).", "levels of the glass in our DFT code, once with HSE06 and twice with dielectric-dependent PBE0, 6 runs (95 atoms): 247 to 301 s each on 16 vCPUs (AMD EPYC).", "melt and quench of the insulator on the channel with PET-MAD, 10 runs (277 atoms): 703 to 1,420 s each on 16 vCPUs (AMD EPYC, Intel Xeon).", "r²SCAN relaxation of the stack in our DFT code, 10 runs (367 atoms): 525 to 2,185 s each on 16 vCPUs (AMD EPYC, Intel Xeon)."]}